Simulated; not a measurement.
{"formula": "MnAmSbO6", "space_group": "P-31c", "property": "Mössbauer parameters", "of": {"nucleus": "121Sb"}, "method": {"name": "r²SCAN", "program": "dft", "known_error": "In our tests its isomer shifts missed 16 measured ones by 0.5 mm/s on average, and its quadrupole couplings missed 83 measured ones of various elements, three of them Sb's, by 10% in the median."}, "notes": ["The parameters are for atoms at rest. Velocities are for the γ ray of 37.13 keV. They are calculated without the U, on the structure and in the magnetic order that r²SCAN+U gave. The coupling is eQVzz, for the ground level's tabulated quadrupole moment Q of −543 mb (Stone, IAEA, INDC(NDS)-0833, 2021).", "The hyperfine field rests on the calculated magnetic order, leaves out its orbital and dipolar parts, and isn't given as a value. At Sb in Pd₂MnSb it was 15% too large (Phys. Rev. C 13, OSTI 7362589).", "The isomer shift is against InSb, from the density at the nucleus by a straight line that is fitted to the measured shifts of 16 sites. In our tests that line put InSb itself at +0.47 mm/s, and not at zero. How well it ranks similar crystals hasn't been tested.", "Spin–orbit coupling is left out, which can move the gradients at and beside Am and Sb. In our tests it moved some heavy elements' by next to nothing, and Bi's in Bi₂Se₃ by over half.", "The gradients are those of the magnetic state, whose order, uneven filling of the orbitals or slight distortion can give a site a gradient or an asymmetry that the structure's symmetry forbids.", "The remaining notes are on the crystal's structure and ground state.", "Nearly all the compounds of Am from which the hull is built are copies of like elements' compounds, so a missing competing phase is likelier than usual.", "A partly filled 5f shell has several states in r²SCAN, and a calculation can end in one that is up to 0.1 eV per atom above the lowest, with another gap and another ranking of the magnetic orders. In our tests against measurement, r²SCAN bound trivalent americium too weakly, by about 0.8 eV for each Am atom, and tetravalent by 0.4. So it can make americium divalent where it really isn't.", "The ground state's moments on americium are the spins alone, without the orbital moments that spin–orbit coupling brings. In trivalent americium, the usual kind, the orbital moment cancels the spin, so americium may really have no moment.", "r²SCAN puts the filled 5f levels of americium too high and the empty ones too low, so the real gap may be much wider than r²SCAN's, as it was by 1.5 to 2 eV in our tests of three dioxides.", "The ground state's two gaps alone don't show whether spin–orbit coupling has inverted the bands.", "With spin–orbit coupling a gap in r²SCAN+U is usually too narrow, unless the bands are inverted, so it needn't be nearer the real one than the gap without.", "r²SCAN+U can choose the wrong magnetic order, or give one to a crystal that really has none."], "caution": "The crystal's structure or ground state is in some doubt; see the notes after the results.", "structure": {"cell": {"a": 5.113, "c": 10.132}, "sites": [["Mn", "2c", "1/3", "2/3", 0.25], ["Am", "2b", 0, 0, 0], ["Sb", "2d", "2/3", "1/3", 0.25], ["O", "12i", 0.0099, 0.3724, 0.1435]], "relaxed_in": "r²SCAN+U (U = 1.7 eV on Mn)", "starting_structure": "a guess, made by putting other elements into another crystal's structure, with its cell estimated from like compounds, by learned potentials and a fit to DFT's volumes"}, "values": {"sites": {"Sb": {"isomer_shift_mm_per_s": 7.76, "quadrupole_coupling_mm_per_s": -1.78, "Vzz_1e21_V_per_m2": 4.07, "asymmetry": 0.22, "Vzz_axis": "at 60° to its shortest bond (to O)", "contact_hyperfine_field_T": null}}}, "ground_state": {"method": "r²SCAN+U", "program": "dft", "energy_above_hull_meV_per_atom": 18, "magnetic_order": "ferromagnetic"}, "notes_on_the_results": {"notes": ["At Sb the calculation gives a contact hyperfine field of +37.8 T, counted as positive along the crystal's net spin moment.", "By Löwdin's projections, Sb's valence shell holds 0.98 s and 1.76 p electrons, of which the p orbital along the axis of Vzz holds 0.57 electrons, and the two across it 0.59 each on average. These counts move charge from anions to cations, so they compare only between sites with like neighbours, and to about 0.03 electron. In our tests an imbalance of under 0.2 electron followed the gradient poorly. In a few test crystals an s electron was worth about −19 mm/s of shift, and a p electron +1.", "The remaining notes are on the crystal's structure and ground state.", "A distortion to a lower symmetry strains the crystal by up to 0.8% and shifts atoms by up to 0.03 Å, which is averaged out in the structure that is given.", "The electrons with a U may settle in several states, and this is the lowest that a search found in this cell."]}, "run_times": {"this_property": ["r²SCAN single point (18 atoms, 42 k-points, spin-polarised): 54 s on 4 vCPUs (AMD EPYC).", "r²SCAN single point, 2 runs (18 atoms, 180 k-points, spin-polarised): 44 to 45 s each on 16 vCPUs (AMD EPYC).", "r²SCAN single point with electric field gradients (18 atoms, 180 k-points, spin-polarised): 54 s on 16 vCPUs (Intel Xeon).", "Together these used 42 vCPU-minutes."]}}